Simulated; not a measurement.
{"molecule": "Mo(allyl)(CO)", "what": "How (allyl)(carbonyl)molybdenum ionises, takes up an electron and breaks into ions, in the gas", "formula": "C4H5MoO", "ligands": {"allyl": "allyl", "CO": "carbonyl"}, "about": "Each species is calculated as one molecule in vacuum, in its lowest form found. Molecules are chosen to fill series, and some have never been made.", "series": ["The ions of M(allyl)(CO), in the gas", "The ions of Mo(CO)X, in the gas", "The ions of Mo(allyl)(CO)ₙ, in the gas", "Ions by the loss of allyl from M(allyl)(CO), in the gas", "Ions by the loss of X from Mo(CO)X, in the gas", "Ions by the loss of allyl from Mo(allyl)(CO)ₙ, in the gas", "Ions by the loss of CO from M(allyl)(CO), in the gas", "Ions by the loss of CO from Mo(CO)X, in the gas"], "method": {"program": "PySCF 2.15.1, with density fitting. Our own code converges most of its orbitals, by direct minimisation, moves the atoms, and does some of its sums in a faster order.", "structures": "Relaxed in ωB97X-D3(BJ) and def2-TZVP (def2-SVP on C and H past 12 atoms), with core potentials beyond Kr, and with diffuse s and p functions for an anion. Differences of its forces gave the harmonic vibrations. Hirshfeld's charges and spins rest on spherical, spin-restricted Hartree–Fock atoms in their ground configurations, with fractional fillings.", "search": "A neutral's shapes, conformers and spins were searched with the learned potential OrbMol-v2, and then with DFT. Each ion was relaxed in its likely spins, first in def2-SVP, from the neutral's structure, from forms that the potential proposed and, with up to 8 atoms, from stretched and bent ones. It's the lowest form that any start reached, even if its bonds changed. Other isomers weren't searched for, and may lie lower.", "energies": "Differences of single points on those structures, with all electrons and scalar relativity (X2C), in x2c-TZVPPall with diffuse s, p and d functions (on H, x2c-TZVPall with a diffuse s). Each electronic state is the lowest found in ωB97X-D3(BJ), and the other methods start from it. Open shells are unrestricted, and so is a singlet where that was found to lower it. The main method is ωB97M-V, whose VV10 term is added after convergence, and B2GP-PLYP is a double hybrid. Each species has the spin that is lowest in ωB97M-V, unless all three other functionals put another lower. PBE0, and r²SCAN more so, tend to spread a hole or an extra electron too widely, which makes such ions too stable. An anion counts only if it holds its electron, in ωB97M-V and at its own structure, since the energy of one that doesn't depends on the basis.", "CCSD(T)": "On BHandHLYP's determinant of the same state, in x2c-QZVPPall with diffuse s to f functions (on H, x2c-TZVPPall with diffuse s and p). The empty orbitals are cut to the natural ones with fillings over about 10⁻⁴, and MP2 adds the rest. The valence is correlated, with the outer core of groups 1 to 12 and the filled d shell of groups 13 and 14. It isn't extrapolated to a complete basis.", "shared_terms": "Every method's value includes the same spin–orbit shift, from two-component X2C with Boettger's screening, in a split-valence basis, with 30% exact and 70% non-collinear Slater exchange, whose spin part is scaled where a transition metal's spin would otherwise change. In tests that scaling itself lowered a state by up to 0.14 eV (2% of an ionisation energy), and which states had it isn't recorded. The shift can also miss much of a degenerate level's lowering, which matters most in small radicals of heavy metals. Adiabatic values and thresholds are for 0 K, with the same unscaled zero-point energies. Vertical ones have none. An affinity is positive where the anion lies below the neutral.", "neutrals_whose_search_was_refined_in_PBE0-D3(BJ)_in_dft": ["allyl", "CO"]}, "checks_against_measurements": ["On 24 measured vertical ionisation energies of transition metals' compounds (d⁰ and d¹⁰ halides and oxides, metallocenes and two carbonyls), ωB97M-V is off by a mean of 0.22 eV (2.3%), which passes the limit of 5% that was set beforehand, as do its trends. It had no case like this one, so this counts as unchecked.", "On 23 measured adiabatic ionisation energies of transition metals' compounds (small oxides, carbonyls, Cp compounds and three monofluorides), ωB97M-V is off by a mean of 0.22 eV (2.9%), which passes the limit of 5% that was set beforehand, as do its trends. It had no case like this one, so this counts as unchecked.", "On 36 measured adiabatic electron affinities of transition metals' compounds (mostly oxides and carbonyls, with only two halides), ωB97M-V is off by a mean of 0.20 eV (9.8%), which passes the limit of 12% that was set beforehand, as do its trends. It had no case like this one, so this counts as unchecked.", "On 14 measured vertical detachment energies (two thirds of them of metal halides' closed-shell anions), ωB97M-V is off by a mean of 0.13 eV (2.7%), but that is too few to judge. It gave no value for 1 more. Its mean signed error is -2.0%, and its largest is 0.22 eV. Its differences between related molecules are 17% off, and 5 of the 5 that are clearly not zero have the right sign. The other methods' mean errors are PBE0-D3(BJ) 11.1% on 14, r²SCAN-D4 15.0% on 14, B2GP-PLYP-D3(BJ) 5.4% on 14, CCSD(T) 1.2% on 14.", "On 16 measured thresholds of dissociative ionisation (of halomethanes, three hydrides and three carbonyls), ωB97M-V is off by a mean of 0.25 eV (2.1%), which passes the limit of 3% that was set beforehand, as do its trends. It had no case like this one, so this counts as unchecked.", "Vertical affinities and the other thresholds have no check of their own."], "check_of_the_search": "120 of these molecules, of up to 25 atoms, were drawn at random and calculated again from other starts, with twice the search. Of 63 main-group ones, 59 kept their ionisation energies and adiabatic affinity within 0.05 eV (about 0.5% of an ionisation energy), and in 1 a value changed by over 0.2 eV or only one search found the ion. Of 57 with a transition metal, 54 kept their ionisation energies and adiabatic affinity within 0.05 eV (about 0.5% of an ionisation energy), and in none a value changed by over 0.2 eV or only one search found the ion.", "check_in_a_second_code": "Psi4 1.11 repeated ωB97M-V's single points for 56 small molecules drawn at random, from its own first guess and with no search for the electronic state. Of 99 adiabatic ionisation energies and affinities, 88 agree within 0.02 eV (about 0.2% of an ionisation energy, or 1% of an affinity), and 9 differ by over 0.1 eV. In 8 of those Psi4's total energies are the higher, as they would be if it stopped in a higher state. The median difference is 0.3 meV. ", "doubts": ["Some of these results are doubtful; see the notes after them."], "ionisation": {"vertical_ionisation_energy": {"eV": {"ωB97M-V": 6.69, "PBE0-D3(BJ)": 6.73, "r²SCAN-D4": 6.75, "B2GP-PLYP-D3(BJ)": 6.83, "CCSD(T)": 6.85}, "agreement": "They agree on its sign, and span 0.16 eV (2% of ωB97M-V's).", "of_which_eV": {"spin–orbit": 0.0}}, "adiabatic_ionisation_energy": {"eV": {"ωB97M-V": 6.28, "PBE0-D3(BJ)": 6.51, "r²SCAN-D4": 6.66, "B2GP-PLYP-D3(BJ)": 6.66, "CCSD(T)": 6.56}, "agreement": "They agree on its sign, and span 0.38 eV (6% of ωB97M-V's).", "of_which_eV": {"zero-point": -0.01, "spin–orbit": 0.0}}, "the_ion's_relaxation_from_the_neutral's_structure_in_ωB97M-V_eV": -0.39, "the_orbital_that_is_emptied_in_ωB97M-V": {"percent_on": {"Mo 4d": 72, "O 2p": 14, "C 2p": 11}, "rms_radius_Å": 1.6, "without_that_electron_it_is_a": "triplet"}}, "attachment": {"vertical_electron_affinity": {"eV": {"ωB97M-V": 0.76, "PBE0-D3(BJ)": 0.88, "r²SCAN-D4": 0.94, "B2GP-PLYP-D3(BJ)": 0.84, "CCSD(T)": 0.94}, "agreement": "They agree on its sign, and span 0.18 eV (24% of ωB97M-V's).", "of_which_eV": {"spin–orbit": 0.0}}, "adiabatic_electron_affinity": {"eV": {"ωB97M-V": 0.81, "PBE0-D3(BJ)": 0.93, "r²SCAN-D4": 1.0, "B2GP-PLYP-D3(BJ)": 0.91, "CCSD(T)": 1.02}, "agreement": "They agree on its sign, and span 0.21 eV (26% of ωB97M-V's).", "of_which_eV": {"zero-point": 0.03, "spin–orbit": 0.0}}, "anion's_vertical_detachment_energy": {"eV": {"ωB97M-V": 0.81, "PBE0-D3(BJ)": 0.94, "r²SCAN-D4": 0.99, "B2GP-PLYP-D3(BJ)": 0.89, "CCSD(T)": 0.99}, "agreement": "They agree on its sign, and span 0.18 eV (22% of ωB97M-V's).", "of_which_eV": {"spin–orbit": 0.0}}, "the_ion's_relaxation_from_the_neutral's_structure_in_ωB97M-V_eV": -0.02, "the_extra_electron's_orbital_in_the_relaxed_anion_in_ωB97M-V": {"percent_on": {"Mo 5s": 58, "Mo 4d": 13, "C 2p": 8, "beyond the free atoms' filled and partly filled shells": 16}, "rms_radius_Å": 2.5, "without_that_electron_it_is_a": "doublet"}}, "breaking": {"a_threshold_is": "The least energy that an electron has to bring, for two parts at rest in their lowest forms. An ion can appear later than that, since no barrier or rate of breaking is calculated, and attachment happens only at the molecule's resonances, which aren't calculated either. A negative threshold means that the step gives out energy. To break a bond into neutrals or an ion pair, an electron usually has to excite the molecule first, which can take several eV more than the energy given. Only the breaks that are listed were calculated, and another, such as one within a ligand or the loss of H2 or HX, may need less.", "breaks": [{"parts": [{"species": "Mo(CO)", "name": "carbonylmolybdenum", "spins": {"Mo(CO)": "quintet", "Mo(CO)⁺": "sextet", "Mo(CO)⁻": "quartet"}, "in_ωB97M-V_eV": {"adiabatic ionisation energy": 6.13, "adiabatic electron affinity": 0.87}}, {"species": "allyl", "name": "allyl radical", "spins": {"allyl": "doublet", "allyl⁺": "singlet", "allyl⁻": "singlet"}, "in_ωB97M-V_eV": {"adiabatic ionisation energy": 8.01, "adiabatic electron affinity": 0.49}}], "thresholds": [{"bond dissociation energy at 0 K": "Mo(allyl)(CO) → Mo(CO) + allyl", "eV": {"ωB97M-V": 2.94, "PBE0-D3(BJ)": 2.87, "r²SCAN-D4": 2.79, "B2GP-PLYP-D3(BJ)": 3.36, "CCSD(T)": 3.13}, "agreement": "They agree on its sign, and span 0.57 eV (19% of ωB97M-V's).", "of_which_eV": {"zero-point": -0.13, "spin–orbit": 0.0}}, {"dissociative ionisation": "e⁻ + Mo(allyl)(CO) → Mo(CO)⁺ + allyl + 2 e⁻", "eV": {"ωB97M-V": 9.06, "PBE0-D3(BJ)": 9.33, "r²SCAN-D4": 9.42, "B2GP-PLYP-D3(BJ)": 9.58, "CCSD(T)": 9.41}, "agreement": "They agree on its sign, and span 0.52 eV (6% of ωB97M-V's).", "of_which_eV": {"zero-point": -0.13, "spin–orbit": 0.0}, "dissociation_energy_of_Mo(allyl)(CO)⁺_into_these_in_ωB97M-V_eV": 2.78}, {"dissociative ionisation": "e⁻ + Mo(allyl)(CO) → Mo(CO) + allyl⁺ + 2 e⁻", "eV": {"ωB97M-V": 10.95, "PBE0-D3(BJ)": 11.05, "r²SCAN-D4": 11.09, "B2GP-PLYP-D3(BJ)": 11.33, "CCSD(T)": 11.22}, "agreement": "They agree on its sign, and span 0.38 eV (3% of ωB97M-V's).", "of_which_eV": {"zero-point": -0.06, "spin–orbit": 0.0}, "dissociation_energy_of_Mo(allyl)(CO)⁺_into_these_in_ωB97M-V_eV": 4.67}, {"dissociative attachment": "e⁻ + Mo(allyl)(CO) → Mo(CO)⁻ + allyl", "eV": {"ωB97M-V": 2.06, "PBE0-D3(BJ)": 2.12, "r²SCAN-D4": 2.03, "B2GP-PLYP-D3(BJ)": 2.58, "CCSD(T)": 2.1}, "agreement": "They agree on its sign, and span 0.55 eV (27% of ωB97M-V's).", "of_which_eV": {"zero-point": -0.14, "spin–orbit": 0.0}, "dissociation_energy_of_Mo(allyl)(CO)⁻_into_these_in_ωB97M-V_eV": 2.87}, {"dissociative attachment": "e⁻ + Mo(allyl)(CO) → Mo(CO) + allyl⁻", "eV": {"ωB97M-V": 2.45, "PBE0-D3(BJ)": 2.46, "r²SCAN-D4": 2.45, "B2GP-PLYP-D3(BJ)": 2.89, "CCSD(T)": 2.65}, "agreement": "They agree on its sign, and span 0.44 eV (18% of ωB97M-V's).", "of_which_eV": {"zero-point": -0.2, "spin–orbit": 0.0}, "dissociation_energy_of_Mo(allyl)(CO)⁻_into_these_in_ωB97M-V_eV": 3.26}, {"ion pair": "e⁻ + Mo(allyl)(CO) → Mo(CO)⁺ + allyl⁻ + e⁻", "eV": {"ωB97M-V": 8.58, "PBE0-D3(BJ)": 8.93, "r²SCAN-D4": 9.09, "B2GP-PLYP-D3(BJ)": 9.11, "CCSD(T)": 8.94}, "agreement": "They agree on its sign, and span 0.53 eV (6% of ωB97M-V's).", "of_which_eV": {"zero-point": -0.21, "spin–orbit": 0.0}}]}, {"parts": [{"species": "Mo(allyl)", "name": "(allyl)molybdenum", "spins": {"Mo(allyl)": "quartet", "Mo(allyl)⁺": "quintet", "Mo(allyl)⁻": "quintet"}, "in_ωB97M-V_eV": {"adiabatic ionisation energy": 5.93, "adiabatic electron affinity": 0.56}}, {"species": "CO", "name": "carbon monoxide", "spins": {"CO": "singlet", "CO⁺": "doublet"}, "in_ωB97M-V_eV": {"adiabatic ionisation energy": 14.21}, "notes": ["No form of CO⁻ was found that holds its electron and lies less than 1 eV above CO, in ωB97X-D3(BJ) and without zero-point energy."]}], "thresholds": [{"bond dissociation energy at 0 K": "Mo(allyl)(CO) → Mo(allyl) + CO", "eV": {"ωB97M-V": 1.44, "PBE0-D3(BJ)": 1.72, "r²SCAN-D4": 1.85, "B2GP-PLYP-D3(BJ)": 1.78, "CCSD(T)": 1.61}, "agreement": "They agree on its sign, and span 0.41 eV (28% of ωB97M-V's).", "of_which_eV": {"zero-point": -0.12, "spin–orbit": 0.0}}, {"dissociative ionisation": "e⁻ + Mo(allyl)(CO) → Mo(allyl)⁺ + CO + 2 e⁻", "eV": {"ωB97M-V": 7.37, "PBE0-D3(BJ)": 7.74, "r²SCAN-D4": 7.93, "B2GP-PLYP-D3(BJ)": 7.86, "CCSD(T)": 7.68}, "agreement": "They agree on its sign, and span 0.56 eV (8% of ωB97M-V's).", "of_which_eV": {"zero-point": -0.08, "spin–orbit": 0.0}, "dissociation_energy_of_Mo(allyl)(CO)⁺_into_these_in_ωB97M-V_eV": 1.09}, {"dissociative ionisation": "e⁻ + Mo(allyl)(CO) → Mo(allyl) + CO⁺ + 2 e⁻", "eV": {"ωB97M-V": 15.66, "PBE0-D3(BJ)": 15.69, "r²SCAN-D4": 15.68, "B2GP-PLYP-D3(BJ)": 15.81, "CCSD(T)": 15.61}, "agreement": "They agree on its sign, and span 0.20 eV (1% of ωB97M-V's).", "of_which_eV": {"zero-point": -0.11, "spin–orbit": 0.0}, "dissociation_energy_of_Mo(allyl)(CO)⁺_into_these_in_ωB97M-V_eV": 9.38}, {"dissociative attachment": "e⁻ + Mo(allyl)(CO) → Mo(allyl)⁻ + CO", "eV": {"ωB97M-V": 0.88, "PBE0-D3(BJ)": 1.06, "r²SCAN-D4": 1.18, "B2GP-PLYP-D3(BJ)": 1.22, "CCSD(T)": 0.9}, "agreement": "They agree on its sign, and span 0.34 eV (39% of ωB97M-V's).", "of_which_eV": {"zero-point": -0.16, "spin–orbit": 0.0}, "dissociation_energy_of_Mo(allyl)(CO)⁻_into_these_in_ωB97M-V_eV": 1.68}, {"ion pair": "e⁻ + Mo(allyl)(CO) → Mo(allyl)⁻ + CO⁺ + e⁻", "eV": {"ωB97M-V": 15.09, "PBE0-D3(BJ)": 15.04, "r²SCAN-D4": 15.02, "B2GP-PLYP-D3(BJ)": 15.25, "CCSD(T)": 14.89}, "agreement": "They agree on its sign, and span 0.36 eV (2% of ωB97M-V's).", "of_which_eV": {"zero-point": -0.16, "spin–orbit": 0.0}}]}], "notes": ["In ωB97M-V the lowest dissociative ionisation here is e⁻ + Mo(allyl)(CO) → Mo(allyl)⁺ + CO + 2 e⁻, at 7.37 eV. It's the lowest in the other methods too.", "In ωB97M-V the lowest dissociative attachment here is e⁻ + Mo(allyl)(CO) → Mo(allyl)⁻ + CO, at 0.88 eV. It's the lowest in the other methods too."]}, "structures": [{"species": "Mo(allyl)(CO)", "spin": "doublet", "⟨S²⟩_in_ωB97M-V": 0.76, "spins_relaxed": ["doublet", "quartet", "sextet"], "electronic_energies_of_other_low_spins_over_this_one_eV": {"quartet": {"ωB97M-V": 0.0, "PBE0-D3(BJ)": 0.01, "r²SCAN-D4": 0.04, "B2GP-PLYP-D3(BJ)": 0.17}, "sextet": {"ωB97M-V": 0.24, "PBE0-D3(BJ)": 0.28, "r²SCAN-D4": 0.31, "B2GP-PLYP-D3(BJ)": 0.59}}, "starts_relaxed": {"by the learned potential": 126, "by DFT": 4}, "in_ωB97X-D3(BJ)": {"parts": [{"part": "Mo", "count": 1, "Hirshfeld_charge_e": 0.53, "Hirshfeld_spin": 0.92}, {"part": "allyl", "count": 1, "distances_Å": {"Mo–C": [2.16, 2.17, 2.17]}, "Hirshfeld_charge_e": -0.24, "Hirshfeld_spin": 0.12}, {"part": "CO", "count": 1, "distances_Å": {"Mo–C": 1.868}, "Hirshfeld_charge_e": -0.29, "Hirshfeld_spin": -0.03}], "angles_degrees": {"C–Mo–allyl": [92]}, "zero_point_energy_eV": 2.132, "atoms_Å": "Mo 0.000 0.000 0.000; C 1.658 -0.711 1.207; C 2.105 0.336 0.347; C 1.896 0.125 -1.049; H 1.685 -0.544 2.279; H 1.859 -1.743 0.907; H 2.439 1.290 0.736; H 2.108 -0.867 -1.455; H 2.108 0.942 -1.731; C -0.046 1.750 0.650; O 0.033 2.838 1.066"}}, {"species": "Mo(allyl)(CO)⁺", "spin": "quintet", "⟨S²⟩_in_ωB97M-V": 6.03, "spins_relaxed": ["singlet", "triplet", "quintet"], "electronic_energies_of_other_low_spins_over_this_one_eV": {"triplet": {"ωB97M-V": 0.12, "PBE0-D3(BJ)": 0.03, "r²SCAN-D4": -0.05, "B2GP-PLYP-D3(BJ)": -0.03}, "singlet": {"ωB97M-V": 0.4, "PBE0-D3(BJ)": 0.3, "r²SCAN-D4": 0.19, "B2GP-PLYP-D3(BJ)": 0.22, "note": "This is a mixture of spins (⟨S²⟩ is 0.88 in ωB97M-V), so the pure singlet's gap may differ much."}}, "starts_relaxed": {"by the learned potential": 60, "by DFT": 7}, "in_ωB97X-D3(BJ)": {"parts": [{"part": "Mo", "count": 1, "Hirshfeld_charge_e": 0.7, "Hirshfeld_spin": 3.57}, {"part": "allyl", "count": 1, "distances_Å": {"Mo–C": [2.184, 2.315, 2.324]}, "Hirshfeld_charge_e": 0.14, "Hirshfeld_spin": 0.19}, {"part": "CO", "count": 1, "distances_Å": {"Mo–C": 2.206}, "Hirshfeld_charge_e": 0.16, "Hirshfeld_spin": 0.24}], "angles_degrees": {"C–Mo–allyl": [129]}, "zero_point_energy_eV": 2.119, "atoms_Å": "Mo 0.000 0.000 0.000; C 1.500 -1.775 -0.040; C 1.930 -0.839 -0.964; C 1.006 -0.311 -1.913; H 2.129 -2.064 0.793; H 0.707 -2.477 -0.311; H 2.855 -0.299 -0.772; H 0.321 -1.010 -2.398; H 1.318 0.518 -2.538; C -1.276 1.656 -0.705; O -1.871 2.493 -1.152"}}, {"species": "Mo(allyl)(CO)⁻", "spin": "triplet", "⟨S²⟩_in_ωB97M-V": 2.03, "spins_relaxed": ["singlet", "triplet", "quintet", "septet"], "electronic_energies_of_other_low_spins_over_this_one_eV": {"quintet": {"ωB97M-V": -0.03, "PBE0-D3(BJ)": 0.04, "r²SCAN-D4": 0.05, "B2GP-PLYP-D3(BJ)": 0.23}, "singlet": {"ωB97M-V": 0.05, "PBE0-D3(BJ)": 0.08, "r²SCAN-D4": 0.08, "B2GP-PLYP-D3(BJ)": 0.01, "note": "This is a mixture of spins (⟨S²⟩ is 0.87 in ωB97M-V), so the pure singlet's gap may differ much. It's probably about twice as large."}}, "starts_relaxed": {"by the learned potential": 80, "by DFT": 8}, "in_ωB97X-D3(BJ)": {"parts": [{"part": "Mo", "count": 1, "Hirshfeld_charge_e": -0.06, "Hirshfeld_spin": 1.86}, {"part": "allyl", "count": 1, "distances_Å": {"Mo–C": [2.165, 2.193, 2.193]}, "Hirshfeld_charge_e": -0.5, "Hirshfeld_spin": 0.14}, {"part": "CO", "count": 1, "distances_Å": {"Mo–C": 1.859}, "Hirshfeld_charge_e": -0.43, "Hirshfeld_spin": 0.0}], "angles_degrees": {"C–Mo–allyl": [90]}, "zero_point_energy_eV": 2.107, "atoms_Å": "Mo 0.000 0.000 0.000; C 1.679 -0.703 1.222; C 2.102 0.367 0.366; C 1.926 0.138 -1.039; H 1.699 -0.536 2.296; H 1.929 -1.727 0.929; H 2.434 1.321 0.757; H 2.186 -0.847 -1.437; H 2.138 0.958 -1.720; C -0.005 1.741 0.651; O 0.081 2.843 1.074"}}], "notes_on_the_results": {"doubts": ["ωB97M-V is 0.36 eV from CCSD(T) for e⁻ + Mo(allyl)(CO) → Mo(CO)⁺ + allyl⁻ + e⁻, so the main value is unsure.", "CCSD(T) is unsure, since its triples move it by 0.97 eV for e⁻ + Mo(allyl)(CO) → Mo(CO)⁺ + allyl + 2 e⁻ (and over 0.6 eV for the adiabatic ionisation energy and 4 more thresholds).", "The quartet of Mo(allyl)(CO) lies too close to its doublet to be sure of its spin.", "In the reference determinant of B2GP-PLYP-D3(BJ), Mo(allyl)(CO) is a mixture of spins (⟨S²⟩ is 0.90, against 0.75 for a pure doublet), which makes B2GP-PLYP-D3(BJ) less sure.", "The methods disagree on the spin of Mo(allyl)(CO)⁺: the triplet is lower in r²SCAN-D4 and B2GP-PLYP-D3(BJ), by up to 0.05 eV. The relaxed Mo(allyl)(CO)⁺ is taken as the quintet in every method.", "The methods disagree on the spin of Mo(allyl)(CO)⁻: the quintet is lower in ωB97M-V, by up to 0.03 eV. The relaxed Mo(allyl)(CO)⁻ is taken as the triplet in every method.", "The singlet of Mo(allyl)(CO)⁻ lies too close to its triplet to be sure of its spin.", "In the reference determinant of B2GP-PLYP-D3(BJ), Mo(allyl)(CO)⁻ is a mixture of spins (⟨S²⟩ is 2.20, against 2.00 for a pure triplet), which makes B2GP-PLYP-D3(BJ) less sure.", "The methods disagree on the spin of Mo(CO)⁻: the doublet is lower in B2GP-PLYP-D3(BJ), by up to 0.11 eV. The relaxed Mo(CO)⁻ is taken as the quartet in every method.", "In ωB97M-V, Mo(CO)⁻ is a mixture of spins (⟨S²⟩ is 4.20, against 3.75 for a pure quartet), and no energy is corrected for that.", "The triplet of Mo(allyl)⁻ lies too close to its quintet to be sure of its spin.", "In the reference determinant of B2GP-PLYP-D3(BJ), Mo(allyl)(CO)⁻ at the neutral's structure is a mixture of spins (⟨S²⟩ is 2.21, against 2.00 for a pure triplet), which makes B2GP-PLYP-D3(BJ) less sure."]}, "run_times": ["search over shapes, conformers and spins, with the learned potential OrbMol-v2, 3 runs (3 to 11 atoms): 14 to 96 s each on 4 vCPUs (AMD EPYC, Intel Xeon).", "ωB97X-D3(BJ) relaxations of a neutral species, with its vibrations, and its single points in four functionals and with spin–orbit coupling, and its ions at that structure, its Hartree–Fock orbitals and its dipole in small fields, in PySCF (11 atoms): 1,319 s on 8 vCPUs (AMD EPYC).", "CCSD(T) in a quadruple-zeta basis, in PySCF, 6 runs (11 atoms): 1,625 to 3,189 s each on 16 vCPUs (AMD EPYC).", "search over the ions' shapes, conformers and spins, with the learned potential OrbMol-v2, 4 runs (3 to 11 atoms): 23 to 109 s each on 4 vCPUs (AMD EPYC).", "ωB97X-D3(BJ) relaxations of a cation, with its vibrations, and its single points in four functionals and with spin–orbit coupling, in PySCF (11 atoms): 1,118 s on 8 vCPUs (Intel Xeon).", "ωB97X-D3(BJ) relaxations of an anion, with its vibrations, and its single points in four functionals and with spin–orbit coupling, in PySCF (11 atoms): 2,601 s on 8 vCPUs (AMD EPYC).", "ωB97X-D3(BJ) relaxations of a neutral species, with its vibrations, and its single points in four functionals and with spin–orbit coupling, and its ions at that structure, its Hartree–Fock orbitals and its dipole in small fields, in PySCF, 4 runs (2 to 9 atoms): 21 to 1,117 s each on 4 vCPUs (AMD EPYC).", "CCSD(T) in a quadruple-zeta basis, in PySCF, 9 runs (3 to 9 atoms): 122 to 880 s each on 8 vCPUs (AMD EPYC, Intel Xeon).", "ωB97X-D3(BJ) relaxations of a cation, with its vibrations, and its single points in four functionals and with spin–orbit coupling, in PySCF, 4 runs (2 to 9 atoms): 26 to 671 s each on 4 vCPUs (AMD EPYC).", "ωB97X-D3(BJ) relaxations of an anion, with its vibrations, and its single points in four functionals and with spin–orbit coupling, in PySCF, 3 runs (3 to 9 atoms): 205 to 1,108 s each on 4 vCPUs (AMD EPYC, Intel Xeon).", "CCSD(T) in a quadruple-zeta basis, in PySCF, 5 runs (2 to 8 atoms): 7 to 119 s each on 4 vCPUs (AMD EPYC).", "ωB97X-D3(BJ) relaxations of an anion, in PySCF (2 atoms): 14 s on 4 vCPUs (AMD EPYC)."]}